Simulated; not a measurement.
{"what": "The least recoil energy that knocks Ga(OH₂) off a surface, as in sputtering and in the ion step of plasma atomic layer etching", "surface": "bare amorphous InGaZnO₄, then modified (added HCl: 14 in the cell, or 12.0 per nm²)", "kick": "It's given to the group Ga(OH₂), led by its Ga, along the outward normal. All its atoms get the same velocity, whereas a real collision usually hits one. Of a recoil of the Ga alone, only 79% would be the motion of the group as a whole, so its threshold could be quite different.", "series": "Other records change the material, its ending, the modifier, its coverage, the kicked atoms or the angle.", "method": "Born–Oppenheimer molecular dynamics in plane-wave PAW DFT, with r²SCAN in VASP, a cutoff of 400 eV and no dipole correction. It has Γ alone, Gaussian smearing of 0.08 eV, whose free energy it follows, and the PAW files Cl, Ga_d, H, In_d, O and Zn.", "search": "The kicked atoms are given one common velocity, and the rest start still, at 0 K. Velocity Verlet moves them on VASP's forces, with no thermostat and a time step that keeps each move under about 0.1 Å. As bonds stretch, the electrons are solved again from spin-polarised starts, and a lower state is taken. A trial near the threshold then goes back to about where that state became the lower. The energy that it still gains is added to the outward motion of the kicked atoms and their ligands. A trial ends once the leading atom has turned back, or has come clear, with whatever it carries, by 2.5 Å more than the covalent radii's sum and at least 4 Å, or by 0.8 Å less once it's over the whole slab and pulled by under 0.2 eV/Å. One that does neither in 1.6 ps or 700 steps, or that nears the slab's next image, counts as not leaving. One that is clear counts as leaving if it has energy to spare. That is its kinetic energy along the normal, less the binding that remains and the numerical drift of the total energy, of which a hot molecule, or one with atoms that weren't kicked, is charged only its rise's share. The binding comes from the slab and the fragment calculated apart, each neutral and as it stands. Kicks are tried until one that takes it off and one that doesn't lie within 6%. That assumes that a stronger kick never does less, which can fail where the atom runs into others or can take them with it. Where that seemed likely, a weaker kick was tried too.", "limits": "This is one site and one direction, and counts only the first flight. What leaves is taken to be neutral, and the electrons stay in their lowest state that was found. Their total spin is free to change, which a real flight may be too quick for, and would then cost more. There are no vibrations, which would spread the threshold, and no spin–orbit coupling, which would lower it for a heavy open-shell atom. It isn't the ion energy at which sputtering begins, since an ion passes on only part of its energy, and that has to be turned outwards.", "check_against_measurements": "Three thresholds in r²SCAN were checked against electron-beam damage. A threshold's largest part is the energy to free an atom, which was checked by 24 elements' cohesive energies, without zero-point or spin–orbit terms. In r²SCAN those are a mean of 0.36 eV (6%) off, and the differences between elements 0.51 eV (25%), of which 94% have the right sign. The three thresholds meet the marks that were set beforehand, and those differences miss theirs, of 20%. Neither check has a surface of this sort, so it's unchecked.", "slab": "Ga₁₂In₁₂Zn₁₂Cl₁₄H₂₀O₅₁, over 116 Å². The slab was cut from a glass that the learned potential PET-MAD-S 1.6 quenched from the melt, and that r²SCAN+rVV10 relaxed to zero stress. Its lower part is held, and carries three split water molecules. That potential placed the water, and annealed the slab, and r²SCAN+rVV10 then chose among several forms. Of the surface before its modification: This is one patch of 1.2 nm² of one glass, whose sites differ from each other and from other patches'. The modified layer is the lowest, in r²SCAN+rVV10 in our DFT code, of those that learned potentials proposed after 12,051 trial structures. A plasma leaves a layer that is less ordered, and often thicker. Its lattice is r²SCAN+rVV10's, from our DFT code. Its free atoms were relaxed in r²SCAN in VASP, to a largest force of 0.04 eV/Å.", "threshold_in_r²SCAN": {"no_threshold": "A kick of 14.29 eV lifted a chain or cluster that spans the cell. Every cell is kicked alike, so a lone recoil wouldn't do that, and this cell is too small to give its threshold."}, "the_kicked_atoms": {"about": "In r²SCAN, before the kick. Bonds are judged by distance, up to 1.25 times the covalent radii's sum, but none is counted between a compound's cations, and only one for an H on a non-metal. Bader's charges scatter by about 0.1 e between like atoms.", "kicked_mass_Da": 87.7, "depth_of_the_Ga_under_the_highest_atom_Å": 6.9, "bonds_to_the_rest_Å": {"Ga–O": [1.89, 1.9, 1.93, 1.99]}, "bonds_within_the_group_Å": {"Ga–O": [1.95], "O–H": [0.99, 1.0]}, "in_the_way": "Going straight, a kicked H would pass 1.00 Å from Cl 118. They're 2.01 Å apart at rest, and their covalent radii sum to 1.33. That atom is carried off too.", "Bader_charges_e": {"the_kicked_Ga": 1.98, "the_whole_group": 2.02, "mean_of_the_atoms_that_hold_it": {"O": -1.33}}, "the_slab's_gap_on_these_k_points_eV": 2.42}, "frozen_removal_energy": {"about": "The energy to take the kicked atoms far away with every atom frozen, theirs and the slab's, as single points on the r²SCAN structure. The slab and the free atoms are each neutral, and each the lowest that a few starting spins led to. The other methods start from r²SCAN's electronic states, and only rVV10 has long-range dispersion. Nothing relaxes, so it's more than a desorption energy.", "eV": {"r²SCAN": 14.37, "r²SCAN+rVV10": 14.76, "PBEsol": 14.04, "RPBE": 11.94, "HSE06": 14.66}, "the_methods": "agree that it costs energy", "spread_eV": 2.82, "spread_%_of_r²SCAN's": 19.6, "moments_in_r²SCAN_μB": {"free Ga(OH₂)": 1, "the slab that is left": 3.0}}, "trials_in_r²SCAN": [{"kick_eV": 14.29, "outcome": "the Ga lifted a chain or cluster that spans the cell", "kicked_atoms_that_the_Ga_left_behind": ["H₂O"], "after_fs": 558, "steps_calculated": 391, "highest_rise_of_the_group's_centre_Å": 9.45, "drift_of_the_total_energy_%_of_the_kick": 10.7}, {"kick_eV": 20.41, "outcome": "GaCl(OH)₂ leaves", "kicked_atoms_that_the_Ga_left_behind": ["H₂O"], "after_fs": 273, "steps_calculated": 265, "highest_rise_of_the_group's_centre_Å": 8.87, "kinetic_energy_along_the_normal_eV": 7.42, "binding_that_remains_eV": 0.13, "spare_eV": 6.98, "gained_by_changes_of_spin_state_eV": 0.04, "drift_of_the_total_energy_%_of_the_kick": 4.0}], "the_slowest_flight_that_left": {"about": "In r²SCAN, after the kick of 20.41 eV. The rise, the kinetic energy and the pull are along the normal, for the centre of mass of the kicked atoms with any ligands that hung on them, less any that have broken away. Their moment is that within the PAW spheres, which hold only part of it. Rows are left out where a bonded atom had swung too far from the leading one to be counted.", "columns": ["fs", "rise_Å", "kinetic_energy_eV", "the_cell's_potential_energy_eV", "pull_back_eV_per_Å", "moment_μB"], "rows": [[8.0, 0.53, 18.34, 1.96, 6.92, 0.0], [16.69, 1.04, 13.97, 4.73, 9.35, 0.0], [25.59, 1.5, 10.42, 5.91, 5.8, 0.0], [36.77, 2.0, 8.11, 7.08, 3.83, 0.0], [50.63, 2.55, 6.25, 7.63, 2.86, 0.12], [63.56, 3.01, 5.64, 9.13, -0.12, 0.0], [78.57, 3.53, 4.91, 8.99, 3.66, 0.0], [95.56, 4.01, 2.38, 9.11, 6.01, 0.0], [122.76, 4.5, 1.3, 8.41, -1.54, 0.0], [147.21, 5.01, 3.09, 8.83, -5.27, 0.0], [165.12, 5.53, 4.13, 8.84, 0.85, 0.0], [180.3, 6.0, 4.95, 8.62, -2.84, 0.0], [194.66, 6.5, 5.67, 9.19, 0.59, 0.0], [209.63, 7.0, 4.4, 9.19, 2.85, 0.0], [227.03, 7.52, 3.84, 9.32, -0.08, 0.0], [244.05, 8.01, 3.6, 9.44, 1.09, 0.0]], "hardest_pull_eV_per_Å": 9.35, "at_a_rise_of_Å": 1.04, "as_GaCl(OH)₂_comes_clear": {"angle_from_the_normal_deg": 9, "kinetic_energy_of_its_sideways_motion_eV": 0.18, "kinetic_energy_of_its_rotation_and_vibration_eV": 2.35, "kinetic_energy_of_the_slab_eV": 2.61, "largest_move_of_an_atom_of_the_slab_Å": 5.96}}, "tests_of_the_method": {"The frozen removal energy in r²SCAN on a shifted 2×2 mesh": {"eV": 14.37, "difference_eV": 0.01, "difference_%": 0.0}}, "structure": {"about": "In Å, with atoms counted from 0.", "cell": [[10.829, 0.0, 0.0], [0.318, 10.751, 0.0], [0.0, 0.0, 30.5]], "symbols": ["O", "O", "Zn", "Zn", "O", "In", "In", "O", "O", "O", "Zn", "O", "O", "In", "Ga", "Ga", "O", "O", "O", "O", "O", "Zn", "O", "In", "In", "O", "O", "O", "O", "In", "O", "In", "Zn", "O", "Ga", "Zn", "In", "O", "Zn", "O", "O", "H", "H", "O", "H", "H", "O", "H", "H", "In", "O", "O", "O", "O", "Ga", "O", "O", "Zn", "O", "O", "Ga", "O", "O", "O", "O", "Ga", "Ga", "In", "Zn", "O", "Zn", "In", "In", "Ga", "O", "O", "O", "O", "Ga", "O", "O", "Zn", "O", "Zn", "O", "O", "O", "O", "O", "Ga", "O", "Ga", "Ga", "H", "Cl", "H", "H", "H", "H", "H", "H", "H", "H", "H", "Cl", "H", "Cl", "Cl", "Cl", "Cl", "Cl", "H", "Cl", "H", "Cl", "Cl", "Cl", "Cl", "Cl", "Cl", "H"], "positions": [[8.868, 9.608, 3.05], [4.489, 2.702, 5.114], [3.717, 7.121, 3.902], [6.086, 3.032, 4.03], [6.423, 4.947, 3.963], [3.377, 4.463, 5.578], [2.622, 1.39, 5.402], [1.716, 3.176, 5.243], [3.888, 10.652, 4.162], [0.259, 7.92, 5.051], [0.766, 6.134, 4.088], [2.601, 5.678, 4.016], [10.501, 5.272, 5.447], [7.698, 0.346, 4.124], [4.83, 9.322, 5.173], [9.493, 8.29, 4.071], [5.386, 7.717, 4.442], [3.435, 8.628, 6.243], [8.09, 4.944, 6.619], [6.345, 10.305, 5.376], [8.415, 7.617, 5.45], [1.709, 9.127, 5.236], [9.246, 10.39, 5.787], [6.727, 6.307, 5.645], [10.23, 7.105, 6.838], [7.258, 2.042, 5.269], [2.184, 5.177, 7.183], [3.678, 0.929, 7.12], [9.913, 2.411, 6.734], [0.573, 3.853, 6.89], [4.987, 5.459, 6.582], [7.68, 9.351, 6.783], [4.381, 7.154, 7.381], [0.994, 0.127, 5.881], [10.218, 0.599, 6.681], [8.079, 2.971, 6.749], [5.629, 1.426, 6.6], [6.286, 7.765, 7.385], [2.419, 8.978, 7.968], [6.467, 2.804, 7.964], [10.09, 6.826, 2.95], [9.985, 6.903, 2.0], [9.552, 5.044, 5.396], [6.706, 1.677, 2.732], [6.159, 1.301, 2.038], [6.772, 5.285, 3.134], [2.513, 8.651, 3.381], [1.832, 8.44, 2.737], [3.297, 10.146, 3.561], [2.495, 5.622, 9.332], [0.629, 8.378, 7.932], [3.315, 7.463, 8.9], [10.372, 5.44, 8.152], [7.058, 5.623, 9.187], [10.195, 9.169, 9.017], [8.82, 8.169, 8.188], [6.655, 0.135, 8.069], [5.645, 4.547, 8.235], [2.614, 10.399, 9.234], [1.302, 2.399, 8.43], [2.769, 1.345, 8.706], [9.988, 0.19, 8.496], [4.153, 4.38, 9.453], [4.077, 1.715, 10.038], [8.797, 3.385, 9.461], [8.639, 4.974, 8.461], [6.961, 7.509, 9.152], [7.052, 1.479, 9.599], [2.831, 7.859, 12.429], [2.771, 6.237, 11.474], [9.372, 1.688, 15.586], [6.371, 2.296, 17.104], [10.41, 1.969, 9.637], [4.653, 3.374, 10.879], [7.946, 8.239, 12.978], [7.812, 8.364, 10.554], [1.608, -1.462, 11.555], [10.426, 6.662, 12.779], [7.844, 4.358, 11.124], [9.064, 11.864, 10.79], [0.759, 4.757, 10.257], [1.395, 9.962, 15.079], [9.282, 3.713, 12.298], [3.555, 11.846, 16.259], [3.663, 3.688, 12.385], [6.465, 3.054, 10.88], [5.431, 7.946, 10.255], [9.128, 5.798, 10.861], [10.389, 8.789, 10.821], [9.14, 7.542, 11.626], [1.174, 4.387, 13.132], [6.387, 8.581, 11.792], [10.646, 5.007, 11.874], [2.418, 10.077, 10.157], [1.257, 12.389, 11.605], [0.124, 5.062, 9.533], [4.218, 3.732, 13.178], [4.186, 0.931, 10.611], [3.218, 5.508, 11.942], [9.471, 2.762, 12.332], [4.49, 7.797, 9.928], [11.351, 8.95, 11.174], [9.171, 10.974, 11.159], [11.011, 7.01, 13.474], [4.87, 8.235, 13.461], [7.825, 7.749, 13.802], [1.833, 10.691, 17.225], [3.1, 11.197, 14.115], [6.478, 5.48, 12.531], [8.553, 1.094, 17.647], [7.323, 2.563, 14.837], [2.026, 3.986, 12.805], [-1.006, -0.226, 14.381], [1.536, -0.643, 12.071], [6.21, 10.84, 11.787], [5.483, 10.893, 17.192], [6.493, 3.903, 18.776], [4.353, 13.944, 16.253], [11.075, 3.066, 15.658], [1.77, 7.773, 14.664], [0.844, 3.861, 13.909]], "held_atoms": [0, 1, 2, 3, 4, 5, 6, 7, 8, 9, 10, 11, 12, 13, 14, 15, 16, 17, 18, 19, 20, 21, 22, 23, 24, 25, 26, 27, 28, 29, 30, 31, 32, 33, 34, 35, 36, 37, 38, 39, 40, 41, 42, 43, 44, 45, 46, 47, 48], "kicked_atoms": [92, 90, 111, 120], "direction_of_the_kick": [0, 0, 1], "moves_of_over_0.2_Å_by_the_end_of_the_trial_at_20.41_eV": {"In 49": [-0.21, -0.04, 0.02], "O 56": [0.21, 0.08, -0.01], "O 58": [0.27, -0.07, 0.01], "O 59": [-0.01, -0.15, -0.14], "Ga 65": [0.09, 0.17, 0.06], "In 67": [0.29, 0.1, -0.05], "Zn 68": [-0.18, -0.17, -0.08], "O 69": [-0.56, -0.06, 0.0], "Zn 70": [-0.4, -0.13, 0.31], "In 71": [-0.11, -0.24, 0.36], "In 72": [0.18, 0.44, 0.2], "O 74": [0.13, -0.21, -0.16], "O 77": [-1.31, -1.6, 8.74], "Ga 78": [-0.16, 0.12, -0.12], "O 79": [0.2, 0.29, 0.05], "O 80": [-0.02, -0.48, -0.1], "Zn 81": [0.13, 0.41, -0.28], "O 82": [0.95, -1.43, 8.46], "Zn 83": [0.06, -0.15, 0.29], "O 84": [-0.12, 0.35, -0.15], "Ga 89": [0.04, 0.0, -0.3], "O 90": [-0.83, 1.57, 5.22], "Ga 92": [-0.29, -1.24, 9.71], "Cl 94": [0.07, -0.3, 0.11], "H 95": [-0.05, -0.14, 0.93], "H 96": [-0.18, 0.32, -0.12], "H 98": [-0.62, -0.15, -0.05], "H 99": [0.38, -0.23, 7.56], "H 102": [0.35, 0.3, -0.01], "H 103": [-2.05, -1.58, 8.92], "Cl 104": [-0.01, -0.22, -0.24], "H 105": [0.06, -0.39, -0.32], "Cl 106": [-0.37, 0.68, -0.19], "Cl 107": [0.23, 0.47, 0.14], "Cl 108": [0.23, -0.25, 0.39], "Cl 109": [-0.19, -0.45, 0.01], "Cl 110": [-0.13, 0.15, 0.37], "H 111": [-1.54, 2.76, 5.06], "Cl 112": [-0.01, 0.55, -0.04], "Cl 115": [-0.09, -0.4, 0.2], "Cl 116": [0.4, -0.12, 0.09], "Cl 117": [0.03, -0.25, 0.96], "Cl 118": [1.27, 0.28, 7.11], "Cl 119": [-0.17, 0.29, -0.15], "H 120": [-0.11, 1.43, 3.97]}}, "run_times": ["r²SCAN relaxation in VASP (121 atoms): 2,239 s on 32 vCPUs (AMD EPYC).", "single point in VASP (r²SCAN), 5 runs (115 to 121 atoms): 227 to 2,258 s each on 32 vCPUs (AMD EPYC, Intel Xeon).", "single points of a free atom or molecule in VASP, in several spin states (r²SCAN), 2 runs (4 to 6 atoms): 60 to 265 s each on 16 vCPUs (AMD EPYC).", "a leg of a r²SCAN trajectory in VASP, 12 runs (121 atoms): 1,887 to 5,263 s each on 32 vCPUs (AMD EPYC, Intel Xeon).", "single points in VASP (r²SCAN, r²SCAN+rVV10, PBEsol, RPBE), 2 runs (117 to 121 atoms): 367 to 2,089 s each on 32 vCPUs (AMD EPYC).", "single points of a free atom or molecule in VASP, in several spin states (r²SCAN, r²SCAN+rVV10, PBEsol, RPBE) (4 atoms): 101 s on 16 vCPUs (Intel Xeon).", "r²SCAN single point in VASP, with Bader's charges by critic2 (121 atoms): 190 s on 32 vCPUs (AMD EPYC).", "single points in VASP (r²SCAN, HSE06), 2 runs (117 to 121 atoms): 1,084 to 4,285 s each on 32 vCPUs (AMD EPYC).", "single points of a free atom or molecule in VASP, in several spin states (r²SCAN, HSE06) (4 atoms): 134 s on 16 vCPUs (Intel Xeon)."]}